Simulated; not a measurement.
{"formula": "Ba2Zn2As2O", "space_group": "C2/m", "property": "elastic stiffness", "method": {"name": "r²SCAN, from the stresses under strains of about 1% with the atoms relaxed, at 0 K", "program": "dft", "known_error": "In our tests of r²SCAN on semiconductors and insulators without moments, the bulk modulus was typically 6% from the measured one (167 crystals), and the shear modulus 4%, mostly too high (57)."}, "notes": ["The constants are the independent ones, in Voigt's notation, with x along a and y in the plane of a and b.", "The first three moduli are a polycrystal's, as Hill's means of Reuss's and Voigt's bounds, and they give the sound speeds and the Debye temperature. The hydrostatic bulk modulus is a single crystal's, in the limit of zero pressure. The minimum conductivity is Cahill's estimate of what vibrations alone would carry in the same solid fully disordered, at high temperature, and isn't the crystal's.", "An elastically stable crystal can still have unstable vibrations.", "The remaining notes are on the crystal's structure and ground state.", "The gap of an oxide of Zn, Cd, In or tetravalent Sn in r²SCAN is often half the real one."], "structure": {"cell": {"a": 12.228, "b": 4.127, "c": 7.495, "beta": 122.56}, "sites": [["Ba", "4i", 0.4558, 0, 0.7148], ["Zn", "4i", 0.1906, 0, 0.081], ["As", "4i", 0.1907, 0, 0.7293], ["O", "2a", 0, 0, 0]], "relaxed_in": "r²SCAN", "starting_structure": "a calculated one, made by putting other elements into a structure from the Materials Project or the Crystallography Open Database and relaxing it with the learned potential PET-OMat"}, "values": {"bulk_modulus_GPa": 56.3, "shear_modulus_GPa": 33.0, "young_modulus_GPa": 82.8, "poisson_ratio": 0.25, "elastically_stable": true, "elastic_constants_GPa": {"C11": 117, "C12": 22.9, "C13": 34.7, "C22": 130, "C23": 37.6, "C33": 77.3, "C44": 30.6, "C55": 34.5, "C66": 30.3, "C15": 2.3, "C25": 11.2, "C35": -0.7, "C46": 5.3}, "density_g_per_cm3": 5.95, "hydrostatic_bulk_modulus_GPa": 55.3, "bulk_modulus_bounds_GPa": [55.3, 57.2], "shear_modulus_bounds_GPa": [31.6, 34.4], "universal_anisotropy_index": 0.47, "bulk_over_shear_modulus": 1.7, "young_moduli_along_x_y_z_GPa": [101, 108, 59.0], "linear_compressibilities_along_x_y_z_per_TPa": [5.19, 4.48, 8.41], "longitudinal_sound_speed_km_per_s": 4.11, "transverse_sound_speed_km_per_s": 2.36, "mean_sound_speed_km_per_s": 2.62, "debye_temperature_K": 275, "minimum_lattice_thermal_conductivity_W_per_m_K": 0.61}, "ground_state": {"method": "r²SCAN", "program": "dft", "energy_above_hull_meV_per_atom": 0, "magnetic_order": "none"}, "run_times": {"this_property": ["r²SCAN relaxation in a fixed cell for the elastic constants, 5 runs (7 atoms, 120 k-points): from 11 s (1 step) to 20 s (4 steps) on 4 vCPUs (AMD EPYC), summing to 89 s.", "r²SCAN relaxation in a fixed cell for the elastic constants, 4 runs (7 atoms, 120 k-points): from 10 s (3 steps) to 15 s (4 steps) on 16 vCPUs (AMD EPYC), summing to 47 s.", "Together these used 18 vCPU-minutes."]}}